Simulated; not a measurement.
{"formula": "BaCu2ZrS4", "space_group": "I222", "property": "dielectric response", "method": {"name": "r²SCAN perturbation theory, at 0 K", "program": "dft", "known_error": "In our tests against measurements, in r²SCAN, electronic permittivities over 5, in transition metals' compounds, were typically 16% too high (12 crystals), and static ones under 20 in those compounds were 13% off (10, mostly measured at room temperature)."}, "notes": ["In our tests on crystals that have gaps under 1.5 eV and no Pb or Bi, the electronic permittivity was up to 40% off.", "Our six compounds of Cu had electronic permittivities 15 to 38% too high.", "The indices and the reflectance, at normal incidence, hold well below the gap and above the vibrations, and the polarisability is by Clausius and Mossotti's relation. A single permittivity is a mean over directions, and the single index and the reflectance follow from the mean electronic permittivity. The principal indices are listed lowest first, and the birefringence is their spread.", "Tensors have x along a and y in the plane of a and b, and a Born tensor is that of the atom at its site's listed position, with a row for each direction of the field.", "The listed frequencies are harmonic, at Γ and transverse, with each degenerate set given once. Stability away from Γ wasn't calculated.", "The static permittivity is for a cell that keeps its shape, so it leaves out any part from a piezoelectric strain.", "The remaining notes are on the crystal's structure and ground state.", "r²SCAN puts Cu's and Ag's filled d levels too high, so such a compound's gap is typically 0.6 to 1.1 eV too narrow, and can close."], "values": {"static_permittivity": 13.4, "electronic_permittivity": 6.23, "ionic_permittivity": 7.2, "refractive_index": 2.5, "principal_refractive_indices": [2.419, 2.483, 2.584], "birefringence": 0.165, "reflectance_below_the_gap": 0.183, "electronic_polarisability_Å3_per_formula_unit": 29.3, "static_permittivity_tensor": [[13.8, 0, 0], [0, 15.4, 0], [0, 0, 11.0]], "electronic_permittivity_tensor": [[6.68, 0, 0], [0, 5.85, 0], [0, 0, 6.16]], "born_charges_e": [{"site": "Ba", "mean": 2.79, "tensor": [[2.12, 0, 0], [0, 3.03, 0], [0, 0, 3.22]]}, {"site": "Cu", "mean": 0.56, "tensor": [[0.37, -0.15, 0], [-0.03, 0.77, 0], [0, 0, 0.52]]}, {"site": "Zr", "mean": 3.66, "tensor": [[4.59, 0, 0], [0, 2.54, 0], [0, 0, 3.85]]}, {"site": "S", "mean": -1.89, "tensor": [[-1.86, -0.82, 0.42], [-0.54, -1.78, 0.56], [0.32, 0.53, -2.03]]}], "infrared_active_frequencies_cm-1": [29, 38, 51, 58, 74, 111, 115, 134, 142, 157, 180, 299, 345, 349, 358, 362, 365], "permittivity_that_each_adds": [1.0, 1.97, 0.53, 0.05, 0.65, 0.78, 0.0, 0.05, 0.32, 0.24, 0.43, 0.04, 0.43, 0.32, 0.32, 0.01, 0.06], "other_optical_frequencies_cm-1": [141, 163, 284, 348], "highest_polar_longitudinal_frequency_cm-1": 388}, "structure": {"cell": {"a": 6.176, "b": 7.505, "c": 8.335}, "sites": [["Ba", "2a", 0, 0, 0], ["Cu", "4j", 0, 0.5, 0.1497], ["Zr", "2c", 0, 0, 0.5], ["S", "8k", 0.2252, 0.1794, 0.3236]], "relaxed_in": "r²SCAN", "starting_structure": "a calculated one from the Alexandria database"}, "ground_state": {"method": "r²SCAN", "program": "dft", "energy_above_hull_meV_per_atom": 93, "magnetic_order": "none"}, "notes_on_the_results": {"notes": ["Of the 7.20 that the ions add to the mean permittivity, 1.97 comes from the vibration at 38 cm⁻¹ (kinetic energy 75% Cu, 14% S and 10% Zr), 1.00 from that at 29 cm⁻¹ (90% Cu) and 0.78 from that at 111 cm⁻¹ (53% Ba, 26% Zr and 20% S). The polar vibrations' mean frequency, weighted by what each adds and taken over inverse squares, is 49 cm⁻¹.", "The lowest optical vibration's kinetic energy is 90% Cu, and the highest one's 67% S and 25% Cu."]}, "run_times": {"this_property": ["r²SCAN DFPT Γ-point phonons, permittivity and Born charges with their ground state (8 atoms, 96 k-points, further k-points of its own for the field's response): 41 s on 16 vCPUs (Intel Xeon).", "r²SCAN DFPT Γ-point phonons with their ground state (8 atoms, 320 k-points): 2.1 min on 16 vCPUs (Intel Xeon).", "Together these used 45 vCPU-minutes."]}}